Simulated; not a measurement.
{"material": "amorphous In₉₀Sn₁₀ oxide", "family": "amorphous oxide semiconductors", "design": {"base": "In", "second": "Sn", "second_percent": 10, "third": null, "third_percent": 0, "fourth": null, "fourth_percent": 0}, "nominal_atomic_percent": {"In": 35.29, "O": 60.78, "Sn": 3.92}, "method": "One cell of this glass, which learned potentials quenched from the melt and DFT then relaxed. One cell's values scatter about the glass's. Springs kept the hot anions from pairing. So fast a quench leaves more disorder than a real glass has, and the composition may really crystallise or unmix. VASP then calculated the cells in r²SCAN+rVV10 at one k-point, without spin. A cell counts as relaxed if no force is over 0.15 eV/Å. A learned potential proposes how the ions follow a strain or a field, and directions in which it slides are pinned. That can leave one cell's modulus a fifth too high. The moduli are Voigt's averages, an upper bound. Neighbours are counted within 1.32 times the cation's usual distance to its three nearest anions, and their means are over the cations. The mean bond length averages each kind of bond's median. The formation energy is from the elements' crystals and molecules, whose runs had their own cutoff and k-meshes, with no correction. The electrons' responses are plain r²SCAN's. ε∞ is from our DFT code, by perturbation theory on a 3×3×3 mesh, with the cells as VASP had relaxed them. The ions' part of κ is VASP's, with Born charges from a finite field at one k-point. The spectrum is VASP's, of independent electrons on a 3×3×3 mesh, with the empty bands raised by HSE06's shift. Tauc's line is fitted where α is 30,000 to 200,000 per cm, and no gap is given where it ends well below the cells' lowest transitions. The index is at 633 nm, from our DFT code's ε∞, with that spectrum's dispersion.", "check_against_measurements": {"summary": "Against measurements on dense films and bulk glasses of oxides and oxynitrides, this method's mean error, and its root-mean-square error in a change, were: density 1% low and 5% (45 cases); Young's modulus 18% low and 21% (29 cases); index 1% high and 3% (34 cases); dielectric constant κ 3% low and 37% (76 cases); Tauc gap 13% low and 23% (31 cases, and 1 with no value). Over amorphous materials of all sorts, they were 1% high and 2% for 50 bond lengths, and 1% high and 13% for 53 coordination numbers. No formation energy or thermal conductivity was compared. Those cases had ε∞ from VASP's finite field at one k-point, so the index and κ with our DFT code's ε∞ haven't been compared with measurements.", "properties": {"density": {"bar": "met", "least_change_taken_as_resolved": "12%"}, "Young's modulus": {"bar": "missed, with an error in a change of 21% (23% among films), against a bar of 11% and 64% for predicting no change", "least_change_taken_as_resolved": "26%"}, "refractive index": {"bar": "missed, with an error in a change of 4.1% among films, against a bar of 3.5% and 19% for predicting no change", "least_change_taken_as_resolved": "7%"}, "dielectric constant κ": {"bar": "missed, with an error in a change of 37% (45% among films), against a bar of 15% and 90% for predicting no change", "least_change_taken_as_resolved": "57%"}, "mean bond length": {"bar": "missed, with an error in a change of 2.7% among films, against a bar of 2% and 22% for predicting no change", "least_change_taken_as_resolved": "4%"}, "mean coordination number": {"bar": "missed, with an error in a change of 13% (15% among films), against a bar of 10% and 69% for predicting no change", "least_change_taken_as_resolved": "17%"}}}, "atoms_in_the_cell": {"In": 36, "O": 62, "Sn": 4}, "density_g_per_cm3": 6.941, "youngs_modulus_gpa": 120.404, "mean_coordination": 5.725, "mean_bond_length_angstrom": 2.15, "formation_energy_ev_per_atom": -1.782, "static_dielectric_constant": 15.128, "refractive_index": 2.217, "bulk_modulus_gpa": 102.434, "shear_modulus_gpa": 46.164, "electronic_dielectric_constant": 4.564, "hse06_gap_between_levels_at_gamma_ev": 2.046, "failures": [], "structure_from_the_learned_potential": {"cubic_cell_side_angstrom": 11.065, "positions_angstrom": {"In": [[7.522, 4.358, 3.562], [1.091, 6.914, 6.803], [1.22, 10.032, 4.456], [7.902, 0.979, 10.037], [6.38, 6.795, 5.185], [9.151, 6.491, 7.543], [4.067, 4.213, 3.27], [2.976, 6.995, 3.895], [3.863, 9.477, 6.602], [3.703, 3.902, 6.883], [0.655, 4.491, 4.767], [10.206, 9.793, 7.097], [9.802, 1.673, 4.871], [6.866, 9.172, 7.709], [2.6, 2.102, 10.162], [1.494, 1.246, 7.041], [4.297, 6.64, 8.287], [4.888, 9.788, 10.371], [10.189, 3.218, 7.872], [9.802, 7.288, 4.391], [1.689, 9.53, 1.275], [1.677, 1.678, 2.19], [3.618, 6.852, 0.719], [5.153, 0.966, 7.968], [1.649, 5.097, 9.779], [7.06, 3.475, 7.055], [10.957, 0.479, 10.025], [1.872, 9.185, 9.179], [9.601, 8.523, 10.181], [4.355, 9.819, 3.006], [9.599, 10.362, 2.277], [7.206, 10.413, 4.716], [9.303, 2.27, 1.798], [6.961, 6.904, 10.425], [4.194, 1.516, 4.773], [5.481, 3.868, 9.942]], "O": [[0.001, 0.191, 5.696], [3.328, 2.235, 8.185], [10.741, 7.896, 8.213], [5.013, 10.73, 1.144], [2.867, 0.279, 5.814], [5.333, 2.354, 6.328], [0.108, 6.053, 3.286], [8.233, 7.419, 5.926], [7.072, 4.831, 10.793], [7.303, 1.803, 0.882], [2.164, 5.862, 5.354], [5.66, 10.545, 6.421], [2.846, 5.527, 2.235], [7.894, 6.389, 3.277], [5.35, 7.79, 6.749], [9.314, 10.517, 9.143], [2.695, 8.014, 7.687], [4.834, 6.036, 4.033], [3.744, 10.468, 8.638], [2.459, 5.353, 7.905], [10.032, 4.135, 0.987], [1.725, 3.64, 0.218], [0.175, 8.482, 5.558], [10.862, 1.119, 2.902], [8.426, 0.608, 3.6], [0.402, 2.901, 6.129], [5.554, 0.466, 3.616], [3.153, 3.354, 4.999], [8.672, 8.94, 3.585], [1.683, 0.643, 0.278], [8.278, 10.14, 6.483], [6.435, 10.703, 9.256], [10.765, 4.923, 9.04], [3.112, 8.917, 4.75], [5.93, 3.424, 2.674], [8.342, 9.058, 0.877], [3.069, 8.759, 10.813], [2.452, 10.852, 2.888], [3.699, 2.17, 2.63], [9.271, 3.344, 3.619], [8.773, 2.316, 6.61], [9.245, 2.606, 9.765], [5.301, 4.775, 7.938], [5.837, 7.468, 1.062], [0.847, 10.592, 8.139], [1.302, 6.439, 0.271], [0.738, 2.07, 8.88], [6.931, 4.772, 5.466], [8.352, 4.733, 8.263], [0.363, 9.411, 10.689], [0.234, 9.22, 2.72], [4.551, 2.319, 10.985], [8.039, 7.858, 8.803], [4.001, 5.543, 10.221], [3.175, 8.241, 2.224], [6.058, 8.76, 3.77], [9.052, 6.575, 10.839], [9.601, 0.588, 0.564], [1.141, 3.553, 2.963], [6.521, 2.341, 8.846], [5.453, 7.99, 9.422], [10.498, 5.759, 6.045]], "Sn": [[0.775, 5.025, 1.642], [5.478, 1.617, 1.68], [7.328, 8.045, 2.301], [9.093, 4.601, 10.3]]}}, "structure_relaxed_by_dft": {"cubic_cell_side_angstrom": 11.024, "positions_angstrom": {"In": [[7.566, 4.391, 3.603], [1.079, 6.828, 6.744], [1.284, 10.027, 4.46], [7.858, 0.968, 9.975], [6.311, 6.841, 5.252], [9.028, 6.498, 7.524], [4.103, 4.205, 3.218], [2.896, 6.933, 3.83], [3.833, 9.433, 6.624], [3.66, 3.929, 6.748], [0.458, 4.46, 4.675], [10.206, 9.802, 7.064], [9.798, 1.663, 4.885], [6.994, 9.216, 7.539], [2.639, 1.997, 10.085], [1.548, 1.228, 7.045], [4.238, 6.579, 8.292], [4.765, 9.791, 10.228], [10.178, 3.209, 7.846], [9.804, 7.354, 4.364], [1.685, 9.535, 1.276], [1.698, 1.72, 2.136], [3.679, 6.873, 0.596], [5.184, 0.971, 7.847], [1.675, 4.938, 9.719], [7.038, 3.494, 7.016], [10.917, 0.47, 9.993], [1.5, 8.819, 9.202], [9.392, 8.536, 10.195], [4.357, 9.738, 2.979], [9.614, 10.349, 2.257], [7.2, 10.46, 4.645], [9.268, 2.277, 1.843], [6.875, 6.794, 10.475], [4.195, 1.48, 4.701], [5.437, 3.804, 9.854]], "O": [[0.068, 0.221, 5.706], [3.343, 2.287, 8.1], [10.686, 7.861, 8.235], [5.02, 10.626, 1.094], [2.876, 0.254, 5.774], [5.376, 2.356, 6.215], [0.146, 6.111, 3.21], [8.122, 7.635, 6.022], [7.029, 4.724, 10.763], [7.294, 1.801, 0.851], [2.067, 5.756, 5.269], [5.667, 10.493, 6.291], [2.916, 5.515, 2.138], [8.003, 6.416, 3.34], [5.333, 7.807, 6.895], [9.25, 10.47, 9.086], [2.639, 7.964, 7.688], [4.751, 5.981, 4.199], [3.767, 10.544, 8.515], [2.411, 5.321, 7.827], [10.001, 4.127, 1.006], [1.706, 3.51, 0.237], [0.2, 8.478, 5.575], [10.876, 1.125, 2.919], [8.408, 0.729, 3.519], [0.435, 2.916, 6.123], [5.564, 0.45, 3.532], [3.159, 3.286, 4.898], [8.651, 9.003, 3.599], [1.687, 0.589, 0.279], [8.342, 10.355, 6.396], [6.432, 10.591, 9.171], [10.729, 4.902, 9.014], [3.12, 8.831, 4.746], [5.996, 3.398, 2.726], [8.228, 9.08, 0.916], [2.917, 8.793, 10.711], [2.496, 10.843, 2.888], [3.733, 2.182, 2.533], [9.374, 3.427, 3.693], [8.757, 2.362, 6.571], [9.236, 2.576, 9.714], [5.268, 4.758, 7.845], [5.866, 7.188, 1.264], [0.883, 10.505, 8.181], [1.333, 6.395, 0.164], [0.767, 2.051, 8.853], [7.074, 4.897, 5.515], [8.294, 4.743, 8.273], [0.19, 9.356, 10.776], [0.262, 9.186, 2.763], [4.577, 2.198, 10.879], [7.857, 7.824, 8.83], [3.906, 5.341, 10.174], [3.174, 8.2, 2.166], [6.047, 8.711, 3.81], [8.977, 6.545, 10.841], [9.584, 0.608, 0.572], [1.177, 3.578, 2.932], [6.524, 2.311, 8.774], [5.141, 7.742, 9.788], [10.345, 5.814, 5.972]], "Sn": [[0.827, 5.033, 1.599], [5.49, 1.572, 1.646], [7.316, 8.014, 2.35], [9.06, 4.568, 10.278]]}}, "run_times": ["melt and quench on the learned potential PET-MAD-S 1.6, 6 runs (102 atoms): 3,365 to 5,942 s each on 16 vCPUs (AMD EPYC, Intel Xeon).", "r²SCAN response to a field in our DFT code, 4 runs (102 atoms): 28 to 34 s each on one H100."]}